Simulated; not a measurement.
{"formula": "Ba2Sr2Ca15", "space_group": "R-3m", "property": "Bader charges", "method": {"name": "r²SCAN, with Bader's analysis of the density", "program": "our DFT code", "known_error": "In our tests on over 100 crystals, our DFT code's and VASP's mean charges of an element differed by 0.01 e in the median, and by about 0.3 e at most, in perchlorates, where our DFT code's match a calculation with all the electrons."}, "notes": ["A Bader charge is not an oxidation state: in a salt it's usually smaller, and in an alloy it also counts how the atoms share the space.", "Our own script averages the atoms' charges, and gives any maximum of the density on a bond between two like atoms of a non-metal or metalloid to those atoms."], "caution": "Some of these results are doubtful; see the notes after them.", "values": {"mean_charges_e": null}, "structure": {"cell": {"a": 13.026, "c": 19.313}, "sites": [["Ba", "6c", 0, 0, 0.3354], ["Sr", "6c", 0, 0, 0.0997], ["Ca", "9d", 0.5, 0, 0.5], ["Ca", "18f", 0.3011, 0, 0], ["Ca", "18h", 0.1635, 0.8365, 0.485]], "relaxed_in": "r²SCAN", "starting_structure": "a calculated one from the Alexandria database"}, "ground_state": {"method": "r²SCAN", "program": "our DFT code", "energy_above_hull_meV_per_atom": 75, "magnetic_order": "ferromagnetic", "kind_of_order_is_decided_in_this_method": false}, "notes_on_the_results": {"notes": ["A run for this analysis departs from the ground state's: a moment differs by 0.71 μB. So one of the two isn't converged, or they are in different states. For that reason its figures, which follow, don't count as the crystal's values.", "Bader charges, in e, as each element's mean: Ba +1.07 and Sr +0.86.", "The density has maxima away from the nuclei, whose 6.74 electrons per formula unit belong to no atom.", "Some are so faint that a small change of the density could remove them. Ca has +0.19 e with them and about −0.26 without, so its charge is not settled.", "The atoms' regions have mean volumes, in Å³, of: Ba 44.7, Sr 34.5 and Ca 43.6. They leave out 14% of the cell, where the density is under 0.001 electrons per bohr³ or belongs to no atom.", "The remaining notes are on the crystal's structure and ground state.", "The magnetic order is undecided, since no order with opposed spins was tried. DFT often gives a metal weak moments that the real one lacks, so this one's may not be real."]}, "run_times": {"this_property": ["Our DFT code, r²SCAN single point with Bader charges, 2 runs (19 atoms, 108 k-points, spin-polarised): 2.5 to 4.9 min each on 16 vCPUs."]}}